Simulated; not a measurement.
{"formula": "Ni2ScAsO6", "space_group": "R3", "property": "magnetic ordering temperature, exchange couplings and magnons", "method": {"name": "r²SCAN+U (U = 2.4 eV on Ni) fit to collinear orders' energies, with a classical Monte Carlo", "program": "The DFT code and UppASD 6.0.2", "known_error": "On oxides and fluorides with a U it was mostly too low, and came within a quarter of the measured ordering temperature for 7 of 9 in our first test but only 1 of 11 in a second, where it gave 0.1 to 2 times the measured one, and it was far too high for a ferromagnetic iodide."}, "notes": ["These values belong to the calculated collinear order, which may well not be the real one, and another order would have others.", "The couplings are from the energies of collinear orders, with the relaxed crystal held. 14 runs were made, in cells of up to 20 atoms. The k-meshes have 49 to 98 points.", "The Curie–Weiss temperature is much rougher than an ordering temperature, and can have the wrong sign where couplings compete.", "A coupling's neighbours are the number of such pairs that an atom of its first site has, on average.", "With the same couplings, quantum spins S would have mean-field and Curie–Weiss temperatures (S + 1)/S times as large as these classical ones.", "With a U the couplings and magnons may still be too strong. Classical spins order too low, which can hide that in the temperature.", "An element's sites are numbered as they come in the structure.", "The remaining notes are on the crystal's structure and ground state.", "In our tests on oxides of divalent Mn or Ni, the gap in r²SCAN with a U was mostly too narrow, by up to 1.8 eV.", "r²SCAN+U can choose the wrong magnetic order, or give one to a crystal that really has none."], "caution": "Some of these results are doubtful; see the notes after them.", "structure": {"cell": {"a": 5.05, "c": 13.698}, "sites": [["Ni", "3a", 0, 0, 0], ["Ni", "3a", 0, 0, 0.4927], ["Sc", "3a", 0, 0, 0.2032], ["As", "3a", 0, 0, 0.6944], ["O", "9b", 0.0091, 0.3726, 0.4281], ["O", "9b", 0.0506, 0.6727, 0.2722]], "relaxed_in": "r²SCAN+U (U = 2.4 eV on Ni)", "starting_structure": "a calculated one from the Alexandria database"}, "values": {"mean_field_temperature_K": 42, "curie_weiss_temperature_K": -45, "model_keeps_the_order": null, "magnon_bandwidth_meV": null, "mean_spins_with_what_they_induce_μB": {"Ni1": 2.0, "Ni2": 2.0}, "chief_couplings": [{"pair": "Ni1–Ni2", "distance_Å": 3.64, "neighbours": 3, "spins": "opposed", "J_meV": 0.04}, {"pair": "Ni1–Ni2", "distance_Å": 3.77, "neighbours": 3, "spins": "opposed", "J_meV": -3.58}, {"pair": "Ni1–Ni2", "distance_Å": 6.23, "neighbours": 3, "spins": "opposed", "J_meV": -0.24}, {"pair": "Ni2–Ni2", "distance_Å": 5.05, "neighbours": 6, "spins": "parallel", "J_meV": 0.07}, {"pair": "Ni2–Ni2", "distance_Å": 5.42, "neighbours": 6, "spins": "parallel", "J_meV": -0.2}]}, "ground_state": {"method": "r²SCAN+U", "program": "dft", "energy_above_hull_meV_per_atom": 44, "magnetic_order": "ferrimagnetic"}, "notes_on_the_results": {"notes": ["They are fitted to E = −Σ J e·e over pairs of unit vectors, so a positive J favours parallel spins. There are 7 couplings, out to 6.2 Å, which take in those of longer bonds. Of the couplings, 2 are too small to tell from none, and taken as none. The fit misses the energies by 0.02 meV per spin, where those energies span 11 meV per spin.", "All of one atom's couplings add up to: Ni1 +11.3, Ni2 +10.6 meV. In such a sum each counts as positive where it favours this order. In the model, parallel spins lie 11 meV per spin above this order, with the structure held.", "Cooled in UppASD, the model ends in a spiral or canted state, 0.01 meV per spin below this order. That gain is 0.2% of the cooled state's energy. In that state the Ni2–Ni2 pairs at 5.42 Å that are parallel in this order have a mean cosine of −0.08, and the Ni1–Ni2 pairs at 6.23 Å that are opposed in this order have a mean cosine of +0.02. The gain is under twice what the fit misses its own energies by, so it doesn't show which state is really lower.", "In a classical Monte Carlo (UppASD) the cooled state orders at 16 K, against 42 K in mean field. That state isn't the collinear order that was calculated, but is nearly level with it and has no net moment either, so its temperatures are taken for the crystal's. In one direction its order has next to no stiffness, since its layers or chains are hardly coupled or since couplings cancel, and a lone layer or chain of such spins never quite orders. So the Monte Carlo's figure is only an estimate: the temperature at which the order spreads across the finite sample that was simulated, or across one of its layers. Whether and where the real crystal orders would depend on its anisotropy and on quantum fluctuations, which are left out.", "The remaining notes are on the crystal's structure and ground state.", "Its opposed Ni moments are equal, as in an antiferromagnet, and it counts as ferrimagnetic only because no symmetry relates their sites."]}, "run_times": {"this_property": ["r²SCAN+U single point, 7 runs (spin-polarised): from 14 s (10 atoms, 98 k-points) to 24 s (20 atoms, 49 k-points) on 4 vCPUs (AMD EPYC), summing to 2.3 min.", "r²SCAN+U single point, 7 runs (20 atoms, spin-polarised): from 15 s to 21 s (both of those: 54 k-points) on 16 vCPUs, summing to 2.1 min.", "UppASD, classical Heisenberg Monte Carlo temperature scan with the model's ground state (2 spins and 15 couplings per cell, supercells of some thousands of spins): 80 s on 16 vCPUs (Intel Xeon).", "Together these used 65 vCPU-minutes."]}}